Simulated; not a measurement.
{"formula": "Na2SrZrCl8", "space_group": "P2/m", "property": "effective masses", "method": {"name": "r²SCAN+rVV10 without spin–orbit coupling or phonons, as the bare bands' conductivity masses, averaged over each edge's carriers at 300 K", "program": "The DFT code and BoltzTraP2 26.3.1"}, "notes": ["A carrier's mass is the harmonic mean over directions.", "The distance to the next band is the least at one k-point, among the states within 0.1 eV of the edge.", "Values are capped at 50 mₑ. A heavier mass is only rough, and the interpolation's noise can make it far too light.", "The remaining notes are on the crystal's structure and ground state.", "The gap of a halide in r²SCAN+rVV10 is typically 25 to 35% too narrow, by our tests."], "caution": "Some of these results are doubtful; see the notes after them.", "structure": {"cell": {"a": 6.136, "b": 8.33, "c": 6.43, "beta": 91.02}, "sites": [["Na", "2i", 0, 0.2462, 0], ["Sr", "1g", 0.5, 0, 0.5], ["Zr", "1h", 0.5, 0.5, 0.5], ["Cl", "2m", 0.2294, 0, 0.155], ["Cl", "2n", 0.2617, 0.5, 0.1864], ["Cl", "4o", 0.2691, 0.2875, 0.6533]], "relaxed_in": "r²SCAN+rVV10", "starting_structure": "a calculated one from the Alexandria database"}, "values": {"electron_mass_mₑ": 6.2, "electron_masses_by_direction_mₑ": {"along b": 2.3, "at 19° from a": 28, "at 19° from the normal to the ab plane": "over 50"}, "electron_density_of_states_mass_mₑ": 9.5, "effective_density_of_conduction_states_at_300_K_per_cm3": 7.3e+20, "conduction_bottom_at": "Γ", "distance_to_the_next_conduction_band_eV": 0.06, "hole_mass_mₑ": 2.4, "hole_masses_by_direction_mₑ": {"at 5° from [101]": 0.83, "at 2° from [10−1]": 18, "along b": "over 50"}, "hole_density_of_states_mass_mₑ": 6.1, "effective_density_of_valence_states_at_300_K_per_cm3": 3.8e+20, "valence_top_at": "Γ", "distance_to_the_next_valence_band_eV": 0.05}, "ground_state": {"method": "r²SCAN+rVV10", "program": "dft", "energy_above_hull_meV_per_atom": 62, "magnetic_order": "none"}, "notes_on_the_results": {"notes": ["Electrons, whose edge lies at Γ: 2.27 mₑ along b, 28.3 at 19° from a and 93 at 19° from the normal to the ab plane, with a harmonic mean of 6.15. Their density-of-states mass, with all bands and valleys, is 9.50 mₑ. At the edge's own wavevector, the next band lies 0.29 eV higher. Among the states within 0.1 eV of the edge, that vertical distance falls to about 0.06 eV.", "Holes, whose edge lies at Γ: 0.83 mₑ at 5° from [101], 17.8 at 2° from [10−1] and 650 along b, with a harmonic mean of 2.37. Their density-of-states mass, with all bands and valleys, is 6.14 mₑ. At the edge's own wavevector, the next band lies 0.32 eV lower. Among the states within 0.1 eV of the edge, that vertical distance falls to about 0.05 eV."], "on_the_method": {"known_error": "We have no test on bands as narrow as its electrons', whose masses depend strongly on the functional, and whose real carriers often hop as small polarons, while in our tests the holes' masses of nine semiconductors were 13% off HSE06's."}}, "run_times": {"this_property": ["r²SCAN+rVV10 single point with band energies, 6 runs (12 atoms, 36 k-points): from 5 s (bands at 105 k-points) to 16 s (bands at 320 k-points) on 16 vCPUs (Intel Xeon), summing to 67 s.", "BoltzTraP2, band interpolation and Boltzmann transport (12 atoms, 6 bands, 688 irreducible k-points): 31 s on 4 vCPUs (Intel Xeon).", "Together these used 20 vCPU-minutes."]}}